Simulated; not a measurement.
{"formula": "CrGeSbO6", "space_group": "P4_2nm", "property": "infrared spectrum", "method": {"name": "r²SCAN+U (U = 1 eV on Cr), from the harmonic vibrations at Γ and the Born charges, with those charges from Berry phases, and with the electronic permittivity in HSE06", "program": "dft", "known_error": "In our tests of r²SCAN on 200 measured infrared and Raman lines of 41 crystals, half of the frequencies were within 1.6% and nine in ten within 7%, soft ones worst, but no intensity was compared with a measurement; none of those tests was on a magnet."}, "notes": ["In our tests HSE06's electronic permittivity was 5% below the measured one in MnO, and 7 to 25% below PBEsol+U's in four oxides.", "By symmetry, the optical modes are 3B1 + 9B2, seen in Raman spectra alone; 8A1 + 14E, seen in both Raman and infrared spectra; and 3A2, seen in neither.", "Only a few kinds of bond are examined in naming a mode's motion, so it may also stretch others.", "The magnetic order has less symmetry than the atoms, and the modes are averaged over its domains, so any splitting that it causes is left out.", "The lines are at their harmonic, transverse frequencies. Stability away from Γ wasn't calculated. Intensities are areas, averaged over directions and for a mole of the formula as it's written. A relative one has the largest as 100, and is null where symmetry forbids the line. Brackets give the direction of the field that is absorbed. Only the main shares of the kinetic energy are given.", "The values leave out spin–orbit coupling.", "The remaining notes are on the crystal's structure and ground state.", "In our tests on oxides, the gap in r²SCAN with a U missed measured ones by 0.5 eV on average, and was about as often too wide as too narrow.", "r²SCAN+U can choose the wrong magnetic order, or give one to a crystal that really has none."], "caution": "Some of these results are doubtful; see the notes after them.", "structure": {"cell": {"a": 4.536, "c": 8.993}, "sites": [["Cr", "2a", 0, 0, 0], ["Ge", "2a", 0, 0, 0.3327], ["Sb", "2a", 0, 0, 0.6668], ["O", "4c", 0.19, 0.19, 0.1725], ["O", "4c", 0.1914, 0.1914, 0.494], ["O", "4c", 0.2018, 0.2018, 0.8328]], "relaxed_in": "r²SCAN+U (U = 1 eV on Cr)", "starting_structure": "a calculated one from the Materials Project"}, "values": {"infrared_active_lines": 22, "strongest_line_cm-1": 511, "its_intensity_km_per_mol": 2423, "total_intensity_km_per_mol": 7408, "highest_polar_longitudinal_frequency_cm-1": 808, "lines": [{"frequency_cm-1": 134, "symmetry": "E (⊥ c)", "relative_intensity": 0, "raman_active": true, "kinetic_energy": "Sb 64%, Ge 26%"}, {"frequency_cm-1": 140, "symmetry": "B1", "relative_intensity": null, "raman_active": true, "kinetic_energy": "O 100%"}, {"frequency_cm-1": 188, "symmetry": "E (⊥ c)", "relative_intensity": 0, "raman_active": true, "kinetic_energy": "Cr 39%, Ge 36%, O 16%"}, {"frequency_cm-1": 202, "symmetry": "B2", "relative_intensity": null, "raman_active": true, "kinetic_energy": "Sb 56%, Ge 24%"}, {"frequency_cm-1": 242, "symmetry": "A2", "relative_intensity": null, "raman_active": false, "kinetic_energy": "O 100%"}, {"frequency_cm-1": 255, "symmetry": "E (⊥ c)", "relative_intensity": 3, "raman_active": true, "kinetic_energy": "Sb 44%, O 32%, Ge 19%"}, {"frequency_cm-1": 268, "symmetry": "A2", "relative_intensity": null, "raman_active": false, "kinetic_energy": "O 100%"}, {"frequency_cm-1": 279, "symmetry": "E (⊥ c)", "relative_intensity": 27, "raman_active": true, "kinetic_energy": "Ge 53%, O 30%, Cr 17%"}, {"frequency_cm-1": 292, "symmetry": "B2", "relative_intensity": null, "raman_active": true, "kinetic_energy": "Ge 44%, Sb 29%, O 20%"}, {"frequency_cm-1": 302, "symmetry": "E (⊥ c)", "relative_intensity": 0, "raman_active": true, "kinetic_energy": "O 79%"}, {"frequency_cm-1": 314, "symmetry": "E (⊥ c)", "relative_intensity": 21, "raman_active": true, "kinetic_energy": "O 88%"}, {"frequency_cm-1": 335, "symmetry": "B2", "relative_intensity": null, "raman_active": true, "kinetic_energy": "Cr 59%, O 24%, Ge 16%"}, {"frequency_cm-1": 336, "symmetry": "E (⊥ c)", "relative_intensity": 7, "raman_active": true, "kinetic_energy": "O 43%, Cr 42%"}, {"frequency_cm-1": 342, "symmetry": "A1 (∥ c)", "relative_intensity": 0, "raman_active": true, "kinetic_energy": "Sb 48%, Ge 46%"}, {"frequency_cm-1": 358, "symmetry": "B1", "relative_intensity": null, "raman_active": true, "kinetic_energy": "O 100%"}, {"frequency_cm-1": 359, "symmetry": "E (⊥ c)", "relative_intensity": 23, "raman_active": true, "kinetic_energy": "Cr 53%, Ge 22%, Sb 16%"}, {"frequency_cm-1": 377, "symmetry": "A1 (∥ c)", "relative_intensity": 5, "raman_active": true, "kinetic_energy": "Cr 58%, Ge 27%"}, {"frequency_cm-1": 402, "symmetry": "B1", "relative_intensity": null, "raman_active": true, "kinetic_energy": "O 100%"}, {"frequency_cm-1": 425, "symmetry": "A2", "relative_intensity": null, "raman_active": false, "kinetic_energy": "O 100%"}, {"frequency_cm-1": 502, "symmetry": "E (⊥ c)", "relative_intensity": 5, "raman_active": true, "kinetic_energy": "O 98%", "motion": "stretches Ge–O"}, {"frequency_cm-1": 511, "symmetry": "A1 (∥ c)", "relative_intensity": 100, "raman_active": true, "kinetic_energy": "O 67%, Cr 24%", "motion": "stretches Cr–O"}, {"frequency_cm-1": 540, "symmetry": "E (⊥ c)", "relative_intensity": 2, "raman_active": true, "kinetic_energy": "O 91%", "motion": "stretches Cr–O"}, {"frequency_cm-1": 565, "symmetry": "E (⊥ c)", "relative_intensity": 25, "raman_active": true, "kinetic_energy": "O 95%", "motion": "stretches Cr–O"}, {"frequency_cm-1": 568, "symmetry": "B2", "relative_intensity": null, "raman_active": true, "kinetic_energy": "O 95%", "motion": "stretches Cr–O and Ge–O"}, {"frequency_cm-1": 603, "symmetry": "A1 (∥ c)", "relative_intensity": 2, "raman_active": true, "kinetic_energy": "O 99%", "motion": "stretches Ge–O"}, {"frequency_cm-1": 608, "symmetry": "E (⊥ c)", "relative_intensity": 5, "raman_active": true, "kinetic_energy": "O 97%"}, {"frequency_cm-1": 614, "symmetry": "A1 (∥ c)", "relative_intensity": 0, "raman_active": true, "kinetic_energy": "O 99%", "motion": "stretches Cr–O"}, {"frequency_cm-1": 622, "symmetry": "E (⊥ c)", "relative_intensity": 1, "raman_active": true, "kinetic_energy": "O 95%", "motion": "stretches Ge–O"}, {"frequency_cm-1": 646, "symmetry": "B2", "relative_intensity": null, "raman_active": true, "kinetic_energy": "O 90%", "motion": "stretches Ge–O"}, {"frequency_cm-1": 654, "symmetry": "E (⊥ c)", "relative_intensity": 81, "raman_active": true, "kinetic_energy": "O 91%"}, {"frequency_cm-1": 676, "symmetry": "A1 (∥ c)", "relative_intensity": 0, "raman_active": true, "kinetic_energy": "O 100%"}, {"frequency_cm-1": 691, "symmetry": "B2", "relative_intensity": null, "raman_active": true, "kinetic_energy": "O 83%"}, {"frequency_cm-1": 716, "symmetry": "B2", "relative_intensity": null, "raman_active": true, "kinetic_energy": "O 86%", "motion": "stretches Cr–O and Ge–O"}, {"frequency_cm-1": 760, "symmetry": "B2", "relative_intensity": null, "raman_active": true, "kinetic_energy": "O 94%"}, {"frequency_cm-1": 777, "symmetry": "A1 (∥ c)", "relative_intensity": 0, "raman_active": true, "kinetic_energy": "O 99%", "motion": "stretches Ge–O"}, {"frequency_cm-1": 784, "symmetry": "A1 (∥ c)", "relative_intensity": 0, "raman_active": true, "kinetic_energy": "O 99%", "motion": "stretches Cr–O"}, {"frequency_cm-1": 809, "symmetry": "B2", "relative_intensity": null, "raman_active": true, "kinetic_energy": "O 100%"}]}, "ground_state": {"method": "r²SCAN+U", "program": "dft", "energy_above_hull_meV_per_atom": 0, "magnetic_order": "antiferromagnetic"}, "notes_on_the_results": {"notes": ["The second strongest line, at 654 cm⁻¹, is 81% as strong as the strongest, so a small error could make them change places.", "The Born charges, as means over directions and each element's atoms, are 3.30 for Cr, 4.38 for Ge, 4.99 for Sb and −2.11 for O. A line's dipole needn't follow from the mean Born charges, since their principal values run from 2.53 to 3.70 for Cr and from −2.91 to −1.21 for O."]}, "run_times": {"this_property": ["r²SCAN+U finite-difference Γ-point phonons with their ground state (36 atoms, 54 k-points, spin-polarised): 25 min on 16 vCPUs (AMD EPYC).", "r²SCAN+U single point with Berry-phase polarisation, 55 runs (36 atoms, 112 k-points, spin-polarised): 40 s to 2.8 min each on 16 vCPUs, summing to 90 min.", "HSE06 single point (36 atoms, 12 k-points, spin-polarised): 55 s on 16 vCPUs (AMD EPYC).", "HSE06 DFPT permittivity and Born charges with their ground state (36 atoms, 12 k-points, further k-points of its own for the field's response, spin-polarised): 8.2 min on 32 vCPUs (AMD EPYC).", "Together these used 35 vCPU-hours."]}}